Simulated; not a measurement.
{"title": "Al dissolved in Ta₂C", "series": ["Al in conducting carbides, between the sites", "Al in conducting carbides, on a metal's site", "Al in conducting carbides, on a non-metal's site", "Guests in Ta₂C, between the sites", "Guests in Ta₂C, on the C site", "Guests in Ta₂C, on the Ta site"], "method": "Plane-wave PAW DFT in our DFT code, in a neutral periodic cell of the ideal crystal, of fixed size, at 0 K, with no zero-point energy or spin–orbit coupling. The learned potentials PET-MAD-S 1.6 and PET-OMat-S 1.0 proposed starting structures, and give none of the values. r²SCAN relaxed them with quicker settings: a 2×2×2 k-mesh, a smearing of 0.2 eV, coarser grids, larger cores for a host's late metals, and plane waves that fade out around 390 eV. r²SCAN's energies are single points at those structures, on a 6×6×6 mesh (interpolated from a coarser one) with that cutoff at 390 eV and a search for lower electronic and magnetic states, and are extrapolated from a smearing of 0.1 eV to none. PBEsol, RPBE and optB86b-vdW gave single points on the coarse mesh, with spin only where r²SCAN has moments and with those structures stretched to each one's own lattice, and take r²SCAN's correction for the mesh. Tantalum has 13 valence electrons.", "definitions": "A solution energy is that of putting one guest atom in the crystal, and is positive where that costs energy. The guest comes from face-centred cubic Al. A removed host atom goes to a reservoir at either of two limits. Each is where the host meets that pure element (body-centred cubic Ta; diamond) or, if that comes first, where the other element's vacancies cost nothing. Each method has its own limits, which are named as in r²SCAN. These are outer bounds, which ignore antisites, the host's other compounds and any that the guest would form. A relaxation volume is by how much the defect would swell the crystal at a fixed shape (which the bulk modulus also assumes), from the cell's pressure. The strain energy is roughly what that swelling would take off the solution energy, and hasn't been taken off. A route's highest saddle includes the making of any vacancy, and so is its activation energy in equilibrium, along its easiest direction. Routes and sites that aren't listed aren't compared, and may be lower.", "known_errors": "These solution energies haven't been checked against measurements. Interstitials' barriers in compounds haven't been checked against measurements. In compounds, activation energies were on average 51% off the measured ones, and 9 of 10 were too high. That misses our mark for the values. In tests, a final mesh 1.6 times as dense moved 9 solution energies by 0.03 eV on average (0.9% of their size, and 0.06 eV at most). Cells of twice the size moved 15 solution energies by 0.05 eV on average (1.4% of their size, and 0.19 eV at most). VASP in our DFT code's place moved 9 solution energies by 0.01 eV on average (0.3% of their size, and 0.03 eV at most).", "host": {"name": "Ta₂C", "structure": "anti-CdI₂ type", "space_group": "P-3m1 (164)", "r²SCAN lattice constants, Å": [3.11, 3.11, 4.942], "r²SCAN bulk modulus, GPa": 270, "supercell": "108 sites, at least 11.85 Å from their images", "formation energy, eV per atom": {"r²SCAN": -0.73, "PBEsol": -0.67, "RPBE": -0.66, "optB86b-vdW": -0.66}, "r²SCAN mean Bader charges, e": {"Ta": 1.0, "C": -2.01}, "r²SCAN chemical potentials, in eV from the pure elements'": {"Ta-rich": {"Ta": 0.0, "C": -2.19}, "C-rich": {"Ta": -1.1, "C": 0.0}}}, "sites": {"on the Ta site": {"solution energy, eV": {"against pure Ta": {"r²SCAN": 1.72, "PBEsol": 1.81, "RPBE": 1.74, "optB86b-vdW": 1.75}, "Ta-rich": {"r²SCAN": 1.72, "PBEsol": 1.81, "RPBE": 1.74, "optB86b-vdW": 1.75}, "C-rich": {"r²SCAN": 0.62, "PBEsol": 0.81, "RPBE": 0.75, "optB86b-vdW": 0.75}}, "agreement": "r²SCAN, PBEsol, RPBE and optB86b-vdW put its value against pure Ta from 1.72 to 1.81 eV, a spread of 5% of r²SCAN's value.", "in r²SCAN": {"guest's nearest atoms' distances, Å": {"C": [2.26, 2.26, 2.26]}, "guest's moment, μB": 0.0, "relaxation volume, Å³": -2.4, "those distances in the perfect crystal, Å": {"C": [2.19, 2.19, 2.19]}, "guest's distance from the site, Å": 0.1, "largest move of a host atom, Å": 0.04, "strain energy of the fixed cell, eV": 0.0, "atoms around the guest (x y z from it, Å)": "C -1.56 -0.90 1.36; C 0.00 1.81 1.36; C 1.56 -0.90 1.36; Ta -1.56 0.90 -2.34; Ta 0.00 -1.80 -2.34; Ta 1.56 0.90 -2.34; Ta -3.07 0.00 0.10; Ta -1.53 2.66 0.10; Ta -1.54 -2.66 0.10; Ta 1.53 2.66 0.10; Ta 1.54 -2.66 0.10; Ta 3.07 0.00 0.10; Ta -1.53 0.89 2.59; Ta 0.00 -1.77 2.59; Ta 1.54 0.89 2.59"}}, "on the C site": {"solution energy, eV": {"against pure C": {"r²SCAN": 6.71, "PBEsol": 6.57, "RPBE": 6.4, "optB86b-vdW": 6.42}, "Ta-rich": {"r²SCAN": 4.52, "PBEsol": 4.57, "RPBE": 4.42, "optB86b-vdW": 4.43}, "C-rich": {"r²SCAN": 6.71, "PBEsol": 6.57, "RPBE": 6.4, "optB86b-vdW": 6.42}}, "agreement": "r²SCAN, PBEsol, RPBE and optB86b-vdW put its value against pure C from 6.40 to 6.71 eV, a spread of 5% of r²SCAN's value.", "in r²SCAN": {"guest's nearest atoms' distances, Å": {"Ta": [2.39, 2.39, 2.39, 2.39, 2.39, 2.39]}, "guest's Bader charge, e": 0.71, "guest's Bader volume, Å³": 9.0, "guest's moment, μB": 0.0, "relaxation volume, Å³": 12.5, "those distances in the perfect crystal, Å": {"Ta": [2.19, 2.19, 2.19, 2.19, 2.19, 2.19]}, "guest's distance from the site, Å": 0.0, "largest move of a host atom, Å": 0.2, "strain energy of the fixed cell, eV": 0.09, "atoms around the guest (x y z from it, Å)": "Ta 0.00 -1.96 -1.36; Ta 0.00 1.96 1.36; Ta -1.70 0.98 -1.36; Ta 1.70 0.98 -1.36; Ta 1.70 -0.98 1.36; Ta -1.70 -0.98 1.36; C -1.57 -2.72 0.00; C -3.14 0.00 0.00; C 1.57 -2.72 0.00; C -1.57 2.72 0.00; C 3.14 0.00 0.00; C 1.57 2.72 0.00"}}, "added, as an interstitial": {"solution energy, eV": {"r²SCAN": 5.59, "PBEsol": 5.12, "RPBE": 5.21, "optB86b-vdW": 5.17}, "agreement": "r²SCAN, PBEsol, RPBE and optB86b-vdW put it from 5.12 to 5.59 eV, a spread of 8% of r²SCAN's value.", "in r²SCAN": {"form": "The guest lies off the sites, 2.17 Å from the nearest.", "guest's nearest atoms' distances, Å": {"Ta": [2.37, 2.37, 2.37, 2.37, 2.37, 2.38], "C": [2.5, 2.5]}, "guest's Bader charge, e": 0.17, "guest's Bader volume, Å³": 10.9, "guest's moment, μB": 0.0, "relaxation volume, Å³": 17.8, "atoms around the guest (x y z from it, Å)": "Ta -1.68 0.97 1.36; Ta 1.69 0.97 1.36; Ta 0.00 -1.95 1.36; Ta -1.69 -0.97 -1.36; Ta 0.00 1.95 -1.36; Ta 1.69 -0.97 -1.36; C 0.00 0.00 -2.50; C 0.00 0.00 2.50", "strain energy of the fixed cell, eV": 0.18}}}, "compared": {"Ta-rich": {"lowest of these sites": {"r²SCAN": "Ta site", "PBEsol": "Ta site", "RPBE": "Ta site", "optB86b-vdW": "Ta site"}, "each route's highest saddle over the guest on its lowest site, eV": {"as an interstitial": {"r²SCAN": 7.41, "PBEsol": 6.95, "RPBE": 6.92, "optB86b-vdW": 6.94}, "by Ta vacancies": {"r²SCAN": 8.36, "PBEsol": 8.52, "RPBE": 7.91, "optB86b-vdW": 8.2}}, "lowest of these routes": {"r²SCAN": "as an interstitial", "PBEsol": "as an interstitial", "RPBE": "as an interstitial", "optB86b-vdW": "as an interstitial"}}, "C-rich": {"lowest of these sites": {"r²SCAN": "Ta site", "PBEsol": "Ta site", "RPBE": "Ta site", "optB86b-vdW": "Ta site"}, "each route's highest saddle over the guest on its lowest site, eV": {"as an interstitial": {"r²SCAN": 8.51, "PBEsol": 7.95, "RPBE": 7.92, "optB86b-vdW": 7.94}, "by Ta vacancies": {"r²SCAN": 7.26, "PBEsol": 7.52, "RPBE": 6.92, "optB86b-vdW": 7.2}}, "lowest of these routes": {"r²SCAN": "by Ta vacancies", "PBEsol": "by Ta vacancies", "RPBE": "by Ta vacancies", "optB86b-vdW": "by Ta vacancies"}}}, "run_times": ["r²SCAN relaxation of the perfect supercell, in our DFT code (108 atoms): 64 s on 16 vCPUs (AMD EPYC).", "r²SCAN single points at the full cutoff, on the fine mesh with a search for lower electronic states, and on the coarse mesh, in our DFT code, 7 runs (108 to 109 atoms): 515 to 831 s each on 16 vCPUs (AMD EPYC).", "single points in PBEsol, RPBE, optB86b-vdW, in our DFT code, 4 runs (108 to 109 atoms): 114 to 562 s each on 8 vCPUs (AMD EPYC, Intel Xeon).", "relaxations of a reference crystal or molecule in each functional, in our DFT code, 8 runs (1 to 8 atoms): 4 to 23 s each on 8 vCPUs (AMD EPYC, Intel Xeon).", "a search for single sites' forms with the learned potential PET-OMat-S 1.0, which only proposes structures, 2 runs (108 atoms): 62 to 68 s each on 4 vCPUs (AMD EPYC).", "r²SCAN relaxations of one site, in our DFT code, 2 runs (108 atoms): 74 to 93 s each on 8 vCPUs (AMD EPYC).", "a search for forms and paths with the learned potential PET-OMat-S 1.0, which only proposes structures (109 atoms): 2,069 s on 8 vCPUs (Intel Xeon).", "a stretch of the search for the lowest path, which is many r²SCAN relaxations and elastic bands, in our DFT code, 9 runs (109 atoms): 1,137 to 3,184 s each on 16 vCPUs (AMD EPYC, Intel Xeon).", "a search for forms and paths with the learned potential PET-MAD-S 1.6, which only proposes structures (109 atoms): 2,826 s on 8 vCPUs (AMD EPYC).", "single points in HSE06, in our DFT code (109 atoms): 36 s on one H200."]}